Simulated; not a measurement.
{"material": "GaN with Sc on 25% of the cation sites, with the dopants filling adjacent basal planes in turn, stress-free", "wanted": "its permittivity, stiffness and piezoelectric constants", "series": ["GaN with 12 Sc on cation sites, in a cell of 48 formula units, stress-free: the dopants' arrangement changes", "GaN with n Sc on cation sites, in a cell of 48 formula units, with the dopants filling adjacent basal planes in turn, stress-free: the number n changes"], "method": "Plane-wave PAW DFT in our DFT code, at 0 K, in a neutral periodic cell of 48 formula units, Ga36Sc12N48, with a smooth cutoff centred at 570 eV (510 in HSE06). Structures were searched with the learned potential PET-MAD, and relaxed on the forces of r²SCAN+rVV10. The cell's a and c are relaxed, and it keeps its hexagonal shape. Values in r²SCAN, PBEsol, LDA and HSE06 are each relaxed again in that functional, on its own lattice. Gaps are between the last filled and the first empty level on four k-points that include Γ, after a search for lower electronic states. Optical permittivities and Born charges are by perturbation theory, on k-points that our DFT code refines. The ions' harmonic response, the stiffness and the Berry phases are by finite differences on a shifted 2×2×2 k-mesh, and in HSE06 on those four points.", "definitions": "Permittivities are relative and at fixed strain, stiffnesses are at fixed field, and piezoelectric constants are the proper ones. All are those of one domain, with no part from moving walls, hopping defects or a change of phase. Axis 3 is c, from a cation to the anion that it bonds along c, and the tensors are averaged about it. d33f = e33/C33 and e31f = e31 − e33·C13/C33 are a clamped film's, kt² = e33²/(e33² + ε₀·ε33·C33), and the sound speed is the longitudinal one at open circuit. The effective polar frequency is that at which one vibration with all the Born charges' strength would give the ions' part of the permittivity. The shifts are means along axis 3, for a field or a strain along it, and linearity is tested only there. Coordinations are Hoppe's effective ones.", "known_errors": ["Mean errors of r²SCAN+rVV10 against measurements at room temperature, with marks that were set beforehand: undoped wurtzites' stiffness, 5% on 15 values (mark 10%); undoped wurtzites' piezoelectric constants, 17% on 6 values (mark 20%); undoped wurtzites' static permittivity, 8% on 5 values (mark 15%); d33 in wurtzite alloys other than AlScN, 57% on 4 values (mark 30%), which misses; their gain in d33, 37% on 6 changes with doping (mark 50%); wurtzites' optical permittivity, 12% on 11 values (mark 10%) and 37% on 5 changes with doping (mark 50%), which misses.", "For GaN alone, the sizes were off by these amounts: static permittivity +0 to +1% (2 values); stiffness −2 to +5% (5 values); optical permittivity +1% (1 value).", "Most alloys' measured values are films' or resonators', and laboratories differ by up to about half, so that error may not all be the method's. Strained films, GaN's piezoelectric constants and hosts other than AlN, GaN and ZnO weren't checked against measurements.", "Against denser k-meshes, in three alloys, the semilocal permittivities, stiffnesses and e33 moved by 0.2% at most, and the shears' e by under 2%.", "In 8 polar cells VASP, along our DFT code's patterns of shifts, differed on average by 12.6% in the ions' part of ε33, 1.2% in e33 and 0.3% in C33.", "In 12 nitride alloys, the standard deviation between two or three quasi-random arrangements was 0 to 8% in e33, 1 to 12% in d33f and 0 to 5% in ε33."], "phases": {"wurtzite": {"static_permittivity_33": {"r²SCAN+rVV10": 11.38, "r²SCAN": 11.46, "PBEsol": 12.19, "LDA": 11.82, "HSE06": 11.07}, "static_permittivity_11": {"r²SCAN+rVV10": 10.73, "r²SCAN": 10.81, "PBEsol": 11.34, "LDA": 10.97, "HSE06": 10.36}, "optical_permittivity_33": {"r²SCAN+rVV10": 5.73, "r²SCAN": 5.71, "PBEsol": 6.25, "LDA": 6.14, "HSE06": 5.35}, "optical_permittivity_11": {"r²SCAN+rVV10": 5.8, "r²SCAN": 5.79, "PBEsol": 6.31, "LDA": 6.18, "HSE06": 5.41}, "e33_C_per_m2": {"r²SCAN+rVV10": 0.82, "r²SCAN": 0.75, "PBEsol": 0.79, "LDA": 0.85, "HSE06": 0.8}, "e31_C_per_m2": {"r²SCAN+rVV10": -0.34, "r²SCAN": -0.31, "PBEsol": -0.34, "LDA": -0.37, "HSE06": -0.33}, "e15_C_per_m2": {"r²SCAN+rVV10": -0.42, "r²SCAN": -0.39, "PBEsol": -0.39, "LDA": -0.42, "HSE06": -0.39}, "d33_pm_per_V": {"r²SCAN+rVV10": 3.7, "r²SCAN": 3.4, "PBEsol": 3.8, "LDA": 3.9, "HSE06": 3.6}, "d31_pm_per_V": {"r²SCAN+rVV10": -1.7, "r²SCAN": -1.6, "PBEsol": -1.8, "LDA": -1.8, "HSE06": -1.6}, "d15_pm_per_V": {"r²SCAN+rVV10": -7.9, "r²SCAN": -7.1, "PBEsol": -7.8, "LDA": -8.2, "HSE06": -6.5}, "d33f_pm_per_V": {"r²SCAN+rVV10": 2.54, "r²SCAN": 2.35, "PBEsol": 2.6, "LDA": 2.62, "HSE06": 2.48}, "e31f_C_per_m2": {"r²SCAN+rVV10": -0.62, "r²SCAN": -0.56, "PBEsol": -0.61, "LDA": -0.66, "HSE06": -0.59}, "thickness_coupling_kt2_percent": {"r²SCAN+rVV10": 2.0, "r²SCAN": 1.7, "PBEsol": 1.9, "LDA": 2.1, "HSE06": 2.0}, "C33_GPa": {"r²SCAN+rVV10": 322, "r²SCAN": 320, "PBEsol": 304, "LDA": 324, "HSE06": 322}, "C11_GPa": {"r²SCAN+rVV10": 312, "r²SCAN": 309, "PBEsol": 297, "LDA": 315, "HSE06": 316}, "C12_GPa": {"r²SCAN+rVV10": 123, "r²SCAN": 119, "PBEsol": 117, "LDA": 126, "HSE06": 121}, "C13_GPa": {"r²SCAN+rVV10": 109, "r²SCAN": 105, "PBEsol": 104, "LDA": 113, "HSE06": 107}, "C44_GPa": {"r²SCAN+rVV10": 53, "r²SCAN": 55, "PBEsol": 50, "LDA": 50, "HSE06": 60}, "sound_speed_along_c_km_per_s": {"r²SCAN+rVV10": 7.85, "r²SCAN": 7.83, "PBEsol": 7.63, "LDA": 7.77, "HSE06": 7.87}, "gap_eV": {"r²SCAN+rVV10": 2.58, "r²SCAN": 2.57, "PBEsol": 2.14, "LDA": 2.35, "HSE06": 3.36}, "lattice_constants_A": {"r²SCAN+rVV10": [3.251, 5.266], "r²SCAN": [3.258, 5.277], "PBEsol": [3.253, 5.268], "LDA": [3.222, 5.224], "HSE06": [3.259, 5.267]}, "what_explains_them_in_r²SCAN+rVV10": {"c_over_a": 1.62, "mean_u": 0.379, "least_and_most_buckling_of_a_column_A": [0.59, 0.69], "volume_per_cation_site_A3": 24.11, "density_g_per_cm3": 5.341, "by_element": {"Sc": {"coordination": 3.9, "bond_A": 2.04, "bader_charge_e": 1.85, "born_charge_11_33_e": [3.2, 3.05], "shift_against_N_pm_per_MV_per_cm": 0.27, "shift_against_N_pm_per_percent_of_strain": 0.92}, "Ga": {"coordination": 4.0, "bond_A": 1.966, "bader_charge_e": 1.65, "born_charge_11_33_e": [2.69, 2.82], "shift_against_N_pm_per_MV_per_cm": 0.26, "shift_against_N_pm_per_percent_of_strain": 0.93}, "N": {"coordination": 4.0, "bond_A": 1.982, "bader_charge_e": -1.7, "born_charge_11_33_e": [-2.82, -2.88]}}, "effective_polar_frequency_11_33_per_cm": [540, 513], "ions'_part_of_the_permittivity_33": {"linear": 5.65, "between fields of ±1 MV/cm": 5.65}, "with_the_ions_clamped": {"e33_C_per_m2": -0.95, "C33_GPa": 389}, "ions'_part_of_e33_C_per_m2": {"linear": 1.77, "between strains of ±0.5%": 1.77}}}}, "changes": {"from": "GaN with Sc on 25% of the cation sites, stress-free", "the wurtzite phase's static permittivity along c": {"r²SCAN+rVV10": -1.12, "r²SCAN": -1.11, "PBEsol": -1.02, "LDA": -1.0, "HSE06": -1.06, "methods_agree_on_the_sign": "yes"}, "the wurtzite phase's e33, in C/m²": {"r²SCAN+rVV10": -0.7, "r²SCAN": -0.68, "PBEsol": -0.69, "LDA": -0.73, "HSE06": -0.65, "methods_agree_on_the_sign": "yes"}, "the wurtzite phase's d33 with its plane clamped, in pm/V": {"r²SCAN+rVV10": -3.1, "r²SCAN": -2.95, "PBEsol": -3.18, "LDA": -3.25, "HSE06": -2.85, "methods_agree_on_the_sign": "yes"}, "the wurtzite phase's thickness coupling kt², in %": {"r²SCAN+rVV10": -5.2, "r²SCAN": -4.7, "PBEsol": -4.9, "LDA": -5.4, "HSE06": -4.7, "methods_agree_on_the_sign": "yes"}, "the wurtzite phase's C33, in GPa": {"r²SCAN+rVV10": 53, "r²SCAN": 50, "PBEsol": 48, "LDA": 55, "HSE06": 49, "methods_agree_on_the_sign": "yes"}}, "r²SCAN+rVV10_structure_of_the_wurtzite_phase": {"cell_A": [[9.754, 0.0, 0.0], [0.0, 11.263, 0.0], [0.0, 0.0, 10.532]], "fractional_positions": {"Sc": "0.0000 0.0000 0.9978; 0.1667 0.2500 0.9978; 0.0000 0.5000 0.9978; 0.1667 0.7500 0.9978; 0.3333 0.0000 0.9978; 0.5000 0.2500 0.9978; 0.3333 0.5000 0.9978; 0.5000 0.7500 0.9978; 0.6667 0.0000 0.9978; 0.8333 0.2500 0.9978; 0.6667 0.5000 0.9978; 0.8333 0.7500 0.9978", "Ga": "0.0000 0.1667 0.2583; 0.1667 0.4167 0.2583; 0.0000 0.0000 0.5006; 0.1667 0.2500 0.5006; 0.0000 0.1667 0.7433; 0.1667 0.4167 0.7433; 0.0000 0.6667 0.2583; 0.1667 0.9167 0.2583; 0.0000 0.5000 0.5006; 0.1667 0.7500 0.5006; 0.0000 0.6667 0.7433; 0.1667 0.9167 0.7433; 0.3333 0.1667 0.2583; 0.5000 0.4167 0.2583; 0.3333 0.0000 0.5006; 0.5000 0.2500 0.5006; 0.3333 0.1667 0.7433; 0.5000 0.4167 0.7433; 0.3333 0.6667 0.2583; 0.5000 0.9167 0.2583; 0.3333 0.5000 0.5006; 0.5000 0.7500 0.5006; 0.3333 0.6667 0.7433; 0.5000 0.9167 0.7433; 0.6667 0.1667 0.2583; 0.8333 0.4167 0.2583; 0.6667 0.0000 0.5006; 0.8333 0.2500 0.5006; 0.6667 0.1667 0.7433; 0.8333 0.4167 0.7433; 0.6667 0.6667 0.2583; 0.8333 0.9167 0.2583; 0.6667 0.5000 0.5006; 0.8333 0.7500 0.5006; 0.6667 0.6667 0.7433; 0.8333 0.9167 0.7433", "N": "0.0000 0.0000 0.2000; 0.1667 0.2500 0.2000; 0.0000 0.1667 0.4442; 0.1667 0.4167 0.4442; 0.0000 0.0000 0.6866; 0.1667 0.2500 0.6866; 0.0000 0.1667 0.9272; 0.1667 0.4167 0.9272; 0.0000 0.5000 0.2000; 0.1667 0.7500 0.2000; 0.0000 0.6667 0.4442; 0.1667 0.9167 0.4442; 0.0000 0.5000 0.6866; 0.1667 0.7500 0.6866; 0.0000 0.6667 0.9272; 0.1667 0.9167 0.9272; 0.3333 0.0000 0.2000; 0.5000 0.2500 0.2000; 0.3333 0.1667 0.4442; 0.5000 0.4167 0.4442; 0.3333 0.0000 0.6866; 0.5000 0.2500 0.6866; 0.3333 0.1667 0.9272; 0.5000 0.4167 0.9272; 0.3333 0.5000 0.2000; 0.5000 0.7500 0.2000; 0.3333 0.6667 0.4442; 0.5000 0.9167 0.4442; 0.3333 0.5000 0.6866; 0.5000 0.7500 0.6866; 0.3333 0.6667 0.9272; 0.5000 0.9167 0.9272; 0.6667 0.0000 0.2000; 0.8333 0.2500 0.2000; 0.6667 0.1667 0.4442; 0.8333 0.4167 0.4442; 0.6667 0.0000 0.6866; 0.8333 0.2500 0.6866; 0.6667 0.1667 0.9272; 0.8333 0.4167 0.9272; 0.6667 0.5000 0.2000; 0.8333 0.7500 0.2000; 0.6667 0.6667 0.4442; 0.8333 0.9167 0.4442; 0.6667 0.5000 0.6866; 0.8333 0.7500 0.6866; 0.6667 0.6667 0.9272; 0.8333 0.9167 0.9272"}}, "run_times": ["one phase's search with PET-MAD, and its r²SCAN+rVV10 relaxations in our DFT code, 2 runs (96 atoms): 151 to 190 s each on 8 vCPUs (AMD EPYC).", "r²SCAN+rVV10 relaxations and responses to fields and strains, for 1 phase, in our DFT code (96 atoms): 109 s on one H200.", "the phases relaxed again in r²SCAN, in our DFT code, with steps from PET-MAD (96 atoms): 75 s on 8 vCPUs (AMD EPYC).", "r²SCAN relaxations and responses to fields and strains, for 1 phase, in our DFT code (96 atoms): 88 s on one H200.", "the phases relaxed again in PBEsol, in our DFT code, with steps from PET-MAD (96 atoms): 54 s on 8 vCPUs (AMD EPYC).", "PBEsol relaxations and responses to fields and strains, for 1 phase, in our DFT code (96 atoms): 60 s on one H200.", "the phases relaxed again in LDA, in our DFT code, with steps from PET-MAD (96 atoms): 59 s on 8 vCPUs (AMD EPYC).", "LDA relaxations and responses to fields and strains, for 1 phase, in our DFT code (96 atoms): 60 s on one H200.", "HSE06 relaxations and responses to fields and strains, for 1 phase, in our DFT code (96 atoms): 227 s on one H200."]}